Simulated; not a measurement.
{"formula": "V5Mn4Ru", "space_group": "P4/mmm", "property": "magnetic ordering temperature, exchange couplings and magnons", "method": {"name": "r²SCAN linear response, with a classical Monte Carlo", "program": "The DFT code and UppASD 6.0.2"}, "notes": ["The spins are turned slightly, with all the electrons free to relax, and the energy is mapped on E = −Σ J e·e over pairs of unit vectors, so a positive J favours parallel spins.", "The Curie–Weiss temperature is much rougher than an ordering temperature, and can have the wrong sign where couplings compete.", "A coupling's neighbours are the number of such pairs that an atom of its first site has, on average.", "An element's sites are numbered as they come in the structure.", "The remaining notes are on the crystal's structure and ground state.", "r²SCAN can give a metal moments that are too large, or that the real one lacks, and can choose the wrong order.", "r²SCAN's large moments on V made several metals' volumes over 5% too large in our tests."], "caution": "Some of these results are doubtful; see the notes after them.", "structure": {"cell": {"a": 2.983, "c": 14.943}, "sites": [["V", "1a", 0, 0, 0], ["V", "2g", 0, 0, 0.1994], ["V", "2g", 0, 0, 0.3979], ["Mn", "2h", 0.5, 0.5, 0.0994], ["Mn", "2h", 0.5, 0.5, 0.2978], ["Ru", "1d", 0.5, 0.5, 0.5]], "relaxed_in": "r²SCAN", "starting_structure": "a calculated one from the Open Quantum Materials Database"}, "values": {"curie_temperature_K": 2550, "mean_field_temperature_K": 3620, "curie_weiss_temperature_K": -6160, "model_keeps_the_order": true, "magnon_bandwidth_meV": 937, "mean_spins_with_what_they_induce_μB": {"V1": 2.39, "V2": 2.27, "V3": 1.41, "Mn1": 2.59, "Mn2": 2.47}, "chief_couplings": [{"pair": "V2–Mn2", "distance_Å": 2.57, "neighbours": 4, "spins": "opposed", "J_meV": -150.6}, {"pair": "V1–Mn1", "distance_Å": 2.58, "neighbours": 8, "spins": "opposed", "J_meV": -157.6}, {"pair": "V2–Mn1", "distance_Å": 2.58, "neighbours": 4, "spins": "opposed", "J_meV": -151.3}, {"pair": "V3–Mn2", "distance_Å": 2.59, "neighbours": 4, "spins": "opposed", "J_meV": -111.9}, {"pair": "Mn1–Mn2", "distance_Å": 2.96, "neighbours": 1, "spins": "parallel", "J_meV": -26.1}, {"pair": "V2–V3", "distance_Å": 2.97, "neighbours": 1, "spins": "parallel", "J_meV": -44.9}, {"pair": "Mn1–Mn1", "distance_Å": 2.98, "neighbours": 5, "spins": "parallel", "J_meV": -26.4}, {"pair": "V2–V2", "distance_Å": 2.98, "neighbours": 4, "spins": "parallel", "J_meV": -50.7}, {"pair": "V3–V3", "distance_Å": 5.21, "neighbours": 4, "spins": "parallel", "J_meV": 18.6}, {"pair": "V1–V1", "distance_Å": 2.98, "neighbours": 4, "spins": "parallel", "J_meV": -63.7}]}, "ground_state": {"method": "r²SCAN", "program": "dft", "energy_above_hull_meV_per_atom": 9, "magnetic_order": "ferrimagnetic"}, "notes_on_the_results": {"notes": ["Its ordering temperature is far above any that has been measured, so it is probably much too high.", "In this calculation it is a metal. The moment on Ru (0.37 μB) counts as induced, and not as a spin. Induced moments are by Hirshfeld's partitioning.", "All of one atom's couplings add up to: V1 +1020, V2 +1000, V3 +551, Mn1 +976, Mn2 +895 meV. In such a sum each counts as positive where it favours this order. The model fades them out between 12 and 24 Å, and each sum is of the faded ones, though the chief couplings are given whole. In the model, parallel spins lie 1170 meV per spin above this order, with the structure held.", "In the model this order is stable against every small turn, so no spiral, canting or other order lies lower.", "Near its ordering temperature its more weakly coupled spins have lost most of their order, which loosens the ties among the rest. So that temperature is from a second Monte Carlo, on a larger sample that is shaped for the stiffness left there. It is only an estimate, and may be the temperature at which the order spreads across one of that sample's layers. Couplings that oppose this order cancel 32% of those that favour it. The Monte Carlo's figure is sensitive to errors in that share.", "The magnons are from linear spin-wave theory without anisotropy, and long waves travel at 260 km/s. The higher magnons would be broadened by the electrons' spin flips.", "The response is on a k-mesh of 648 points, with a smearing of 0.1 eV.", "A metal's distant couplings converge slowly. In our test on 142 metals of up to 16 atoms, by the force theorem, a k-mesh 1.5 times as fine, with the couplings faded out by 36 Å, changed the mean-field temperature by a median 1%. It changed those stiffnesses and magnon speeds that we would give as values by a median 3%, and one in ten by over 14%, and it reversed the order's stability against small turns in 9 of the metals."]}, "run_times": {"this_property": ["r²SCAN single point (10 atoms, 128 k-points, spin-polarised, light settings): 10 s on 4 vCPUs (AMD EPYC).", "r²SCAN single point with exchange couplings (10 atoms, 648 k-points, spin-polarised): 22 min on 8 vCPUs (Intel Xeon).", "UppASD, classical Heisenberg Monte Carlo temperature scan with the model's ground state and spin waves (9 spins and 17,483 couplings per cell, supercells of some thousands of spins): 44 min on 4 vCPUs (AMD EPYC).", "UppASD, classical Heisenberg Monte Carlo temperature scan on a larger sample (a supercell of some tens of thousands of spins): 48 min on 16 vCPUs (AMD EPYC).", "Together these used 19 vCPU-hours."]}}